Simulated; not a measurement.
{"subject": "Segregation of F as an interstitial to the (103)[010] symmetric tilt boundary of WSi2 (C11b)", "series": ["Guests as interstitials at the (103)[010] symmetric tilt boundary of WSi2 (C11b), in which the guest changes", "F as an interstitial at the grain boundaries of WSi2 (C11b), in which the boundary changes"], "method": "Plane-wave PAW r²SCAN, at a cutoff of 570 eV, with no spin–orbit coupling, zero-point energy or entropy. The periodic cell has 210 sites and one guest for every 1.00 nm² of the boundary, 10.1 Å from its images. Its size is fixed, and its second boundary, whose atoms are held, is 14.2 Å away. The learned potential PET-MAD proposed forms at the boundary from 66 starts. r²SCAN relaxed 7 of those forms, mostly the likeliest to be lowest. The perfect crystal, in a cell of 81 sites, was searched likewise. Throughout, the perfect crystal included, the guest is an added atom. It may prefer another sort of site, which isn't compared here. A guest beside a vacancy wasn't tried, and a large one may lie lower there. Relaxations ran to 0.015 eV/Å, looser than the program's default, on 4 k-points with a Gaussian smearing of 0.25 eV. Each energy is a single point on 19 k-points, at a smearing of 0.15 eV, with a search for lower electronic states, extrapolated to no smearing. In those the program solves a few k-points and interpolates to the rest, which isn't its default, and the search's trials take a coarser mesh. The other cells' meshes are about as dense. The other methods are such single points on r²SCAN's lowest structures, scaled to their own volume of WSi2: PBEsol (510 eV, lengths × 0.9988) and RPBE (510 eV, lengths × 1.011). Neighbours are an element's atoms up to 1.25 times as far as its nearest. A segregation energy is a form's energy less that of the guest's lowest form in the perfect crystal, so a negative one means that the boundary binds it. The perfect crystal's two low forms were also relaxed in r²SCAN in a cell of 432 sites, where that method puts the other one lower. That changes its lowest energy by -0.14 eV in r²SCAN, +0.03 eV in PBEsol and +0.03 eV in RPBE, and the segregation energies count from there. Whether the guest would dissolve or precipitate isn't tested.", "known_errors": "In our tests on 6 cases in conducting compounds, twice the area moved the lowest segregation energy by 0.03 eV on average (3% of the mean size, and at most 0.05 eV), and the change in the work of separation by 0.02 eV on average (2% of the mean size, and at most 0.03 eV). Harder searches on other potentials found a form over 0.05 eV lower, in the bulk or at the boundary, in 1 of 20 random cases, and on the faces in 1 of 20. The wider cells were of NiAl, RuAl and TiN, the searches were in those, ZrN and TaN, and neither had a silicide or an antisite. An added guest in a conducting compound has many forms. In MoSi2 and WSi2 a defect's energy can converge slowly with the cell's size. So a weak binding's sign may differ at a lower coverage. ", "lab_check": "Too few measurements could be compared to pass or fail our segregation energies in conducting compounds. Against the only one, a loosely measured free energy in NiAl, r²SCAN bound the guest too strongly, by 438% of the measured size.", "clean_boundary": {"method": "r²SCAN", "crystal": "C11b", "disorientation_deg": 78.16, "energy_J_m2": 0.89, "excess_volume_A": 0.03, "work_of_separation_J_m2": 4.23, "roomiest_hole_radius_A": 1.75, "roomiest_hole_radius_in_the_bulk_A": 1.74, "repeat_in_coincidence_cells": 1, "found_by": "A search of 1,704 trials on interatomic potentials, ranked by the learned PET-MAD, varied the grains' slide, the boundary's number of atoms and its repeat, at the crystal's composition. r²SCAN relaxed the lowest candidates, and this is the lowest of those that ended soundly, or the simplest that ties with it."}, "in_the_perfect_crystal": [{"form": "interstitial", "r²SCAN": {"nearest_site_of_the_clean_cell_A": 1.04, "guest_to_neighbours_A": {"Si": [1.67], "W": [2.15, 2.15]}, "guest_Voronoi_volume_A3": 10.2, "largest_move_of_the_host_A": 0.64, "guest_Bader_charge_e": -0.98}}, {"form": "interstitial", "r²SCAN": {"nearest_site_of_the_clean_cell_A": 1.01, "guest_to_neighbours_A": {"Si": [1.58], "W": [1.99]}, "guest_Voronoi_volume_A3": 10.5, "largest_move_of_the_host_A": 0.59, "guest_Bader_charge_e": -0.99, "above_the_lowest_eV": 0.03}}], "at_the_boundary": [{"form": "interstitial, 0.8 Å from the plane", "such_places_per_nm2": 10.05, "r²SCAN": {"nearest_site_of_the_clean_cell_A": 0.85, "guest_to_neighbours_A": {"Si": [1.63], "W": [2.04]}, "guest_Voronoi_volume_A3": 11.0, "largest_move_of_the_host_A": 0.78, "guest_Bader_charge_e": -0.98, "segregation_energy_eV": -1.77}}, {"form": "interstitial, 0.7 Å from the plane", "such_places_per_nm2": 10.05, "r²SCAN": {"nearest_site_of_the_clean_cell_A": 1.06, "guest_to_neighbours_A": {"Si": [1.62]}, "guest_Voronoi_volume_A3": 10.3, "largest_move_of_the_host_A": 0.57, "guest_Bader_charge_e": -0.98, "segregation_energy_eV": -1.1}}, {"form": "interstitial, 3.4 Å from the plane", "such_places_per_nm2": 10.05, "r²SCAN": {"nearest_site_of_the_clean_cell_A": 1.36, "guest_to_neighbours_A": {"Si": [1.69], "W": [2.08]}, "guest_Voronoi_volume_A3": 10.9, "largest_move_of_the_host_A": 0.7, "guest_Bader_charge_e": -0.98, "segregation_energy_eV": -0.98}}, {"form": "interstitial, 2.6 Å from the plane", "such_places_per_nm2": 10.05, "r²SCAN": {"nearest_site_of_the_clean_cell_A": 0.88, "guest_to_neighbours_A": {"Si": [1.6], "W": [2.01]}, "guest_Voronoi_volume_A3": 10.9, "largest_move_of_the_host_A": 0.73, "guest_Bader_charge_e": -0.98, "segregation_energy_eV": -0.57}}, {"form": "interstitial, 1.5 Å from the plane", "such_places_per_nm2": 10.05, "r²SCAN": {"nearest_site_of_the_clean_cell_A": 1.13, "guest_to_neighbours_A": {"Si": [1.62], "W": [2.0]}, "guest_Voronoi_volume_A3": 10.5, "largest_move_of_the_host_A": 0.53, "guest_Bader_charge_e": -0.98, "segregation_energy_eV": -0.31}}, {"form": "interstitial, 2.9 Å from the plane", "such_places_per_nm2": 10.05, "r²SCAN": {"nearest_site_of_the_clean_cell_A": 1.05, "guest_to_neighbours_A": {"Si": [1.71], "W": [2.13, 2.13]}, "guest_Voronoi_volume_A3": 10.3, "largest_move_of_the_host_A": 0.66, "guest_Bader_charge_e": -0.96, "segregation_energy_eV": -0.24}}], "lowest_form": {"segregation_energy_eV": {"r²SCAN": -1.77, "PBEsol": -1.75, "RPBE": -1.77}, "agreement": "The methods agree on the sign. In r²SCAN, PBEsol and RPBE the boundary binds the guest. They span 0.02 eV, or 1% of the largest."}, "cohesion": {"method": "The cell is parted at the weakest cut that was found for the clean boundary (others may be as weak) by 13 Å of vacuum, with a dipole correction, and relaxed. The change in the work of separation is the guest's energy on the faces less that in its lowest form at the boundary (Rice and Wang's measure), so a positive one strengthens it and a negative one embrittles it. This is ideal brittle parting, with no plasticity, and it matters only as far as the guest gathers there. r²SCAN relaxed 4 of the potential's forms on the faces.", "lab_check": "Too few measurements could be compared to pass or fail our changes to cohesion in conducting compounds. r²SCAN had the right sign for 0 of 2 guests that mechanical tests find to strengthen NiAl's boundaries, or for 2 of 2 with the guest left where the cut finds it. No other compound was checked.", "with_the_guest_in_its_lowest_form_on_or_just_under_either_face": {"form": "added, 1.9 Å beyond the outermost plane of a face that ends in Si and W", "r²SCAN": {"guest_to_neighbours_A": {"W": [1.9]}, "largest_move_of_the_host_A": 0.18, "guest_Bader_charge_e": -0.67, "change_in_work_function_eV": 0.34, "segregation_energy_eV": -6.81}, "change_in_work_of_separation_eV_per_guest": {"r²SCAN": -5.04, "PBEsol": -5.01, "RPBE": -5.08}, "at_this_coverage": {"r²SCAN": {"J_m2": -0.81, "percent_of_the_clean_work": -19.2}}, "agreement": "The methods agree on the sign. In r²SCAN, PBEsol and RPBE it lowers the work of separation of the boundary. They span 0.07 eV, or 1% of the largest."}, "with_the_guest_left_where_that_cut_finds_it": "the same form"}, "structure": {"about": "The lowest form at the boundary, relaxed in r²SCAN, in Å, from the guest outwards. The boundary is normal to z.", "cell": [[8.029, -6.199, 0.0], [8.029, 6.199, 0.0], [0.0, 0.0, 28.349]], "atoms": "F 0.00 0.00 0.00; Si 0.00 0.85 -1.39; W 0.00 -1.41 1.48; Si 1.71 0.90 1.39; Si -1.72 0.90 1.38; Si 1.68 -1.78 -0.79; Si -1.69 -1.78 -0.79; W 0.00 -1.22 -2.82; Si 0.00 2.87 1.25; W 1.65 2.55 -0.77; W -1.66 2.55 -0.77; Si 3.17 0.42 -0.76; Si -3.18 0.42 -0.76; Si 1.75 0.83 -2.89; Si -1.76 0.83 -2.89; W 0.00 1.21 3.30; W 3.16 -1.24 1.28; W -3.16 -1.24 1.28; Si 1.59 -0.86 3.33; Si -1.60 -0.86 3.33; W 0.00 -3.75 -0.75; Si 1.58 -3.34 1.31; Si -1.58 -3.34 1.31; Si 0.00 2.99 -2.86; W 3.22 -1.24 -2.84; W -3.22 -1.24 -2.84; Si 0.00 -2.96 3.38; Si 3.25 2.92 1.28; Si -3.25 2.92 1.28; Si 0.00 4.54 -0.76; Si 1.59 -3.31 -2.80; Si -1.60 -3.31 -2.80; W 3.23 1.23 3.33; W -3.23 1.23 3.33; Si 1.60 3.29 3.32; Si -1.61 3.29 3.32; W 0.00 1.25 -4.84; Si 4.81 0.79 1.28; Si -4.82 0.79 1.28; Si 4.80 -1.67 -0.77; Si -4.80 -1.67 -0.77; Si 1.60 -0.82 -4.84; Si -1.61 -0.82 -4.84; Si 3.23 2.92 -2.81; Si -3.23 2.92 -2.81; W 1.62 4.94 1.31; W -1.62 4.94 1.31; Si 0.00 -0.43 5.36; W 4.81 2.45 -0.76; W -4.81 2.45 -0.76; Si 3.20 -2.92 3.33; Si -3.20 -2.92 3.33; Si 0.00 -5.42 1.29; Si 4.83 0.82 -2.80; Si 0.00 -2.89 -4.84; Si -4.83 0.82 -2.80; Si 1.61 1.65 5.33; Si -1.61 1.65 5.33; Si 4.81 -0.83 3.32; Si -4.82 -0.83 3.32; W 3.22 1.25 -4.85; W -3.23 1.25 -4.85; Si 0.00 -5.39 -2.79; Si 1.61 3.32 -4.86; Si -1.62 3.32 -4.86; W 1.61 -2.49 5.37; W -1.62 -2.49 5.37; Si 3.21 -0.43 5.36; Si -3.22 -0.43 5.36; Si 0.00 5.36 3.31; Si 6.42 0.40 -0.76; Si -6.43 0.40 -0.76; Si 3.20 -2.89 -4.85; W 0.00 3.70 5.33; Si -3.21 -2.89 -4.85; Si 4.82 -0.81 -4.84; Si 0.00 -0.39 -6.87; Si -4.82 -0.81 -4.84; Si 0.00 -4.56 5.34; W 1.60 -4.95 -4.83; W -1.61 -4.95 -4.83; W 6.42 -1.23 -2.84; W -6.42 -1.23 -2.84; Si 1.60 1.68 -6.85; Si -1.61 1.68 -6.85; Si 0.00 5.40 -4.84; W 3.21 3.71 5.34; W -3.22 3.71 5.34; W 6.41 1.20 3.32; W -6.41 1.20 3.32; Si 4.83 1.65 5.34; Si -4.83 1.65 5.34; W 1.60 -2.46 -6.86; W -1.61 -2.46 -6.86; W 1.60 0.01 7.36; W -1.61 0.01 7.36; Si 3.21 -0.40 -6.87; Si -3.22 -0.40 -6.87; Si 0.00 -2.06 7.36; Si 0.00 2.07 7.37; W 0.00 3.74 -6.86; Si 0.00 -4.52 -6.84; Si 3.21 -2.05 7.36; Si -3.22 -2.05 7.36; Si 3.21 2.07 7.37; Si -3.21 2.07 7.37; Si 6.42 -0.44 5.35; Si -6.42 -0.44 5.35; Si 4.83 1.68 -6.86; Si -4.83 1.68 -6.86; Si 1.60 4.15 7.35; Si -1.61 4.14 7.35; Si 1.60 -4.13 7.38; Si -1.61 -4.13 7.38; W 4.81 -2.46 -6.86; W -4.82 -2.46 -6.86; W 4.82 0.00 7.36; W -4.82 0.00 7.36; W 1.60 0.03 -8.87; W -1.61 0.03 -8.87; Si 0.00 -2.03 -8.87; Si 0.00 2.09 -8.89; Si 0.00 0.44 9.37; Si 6.42 -0.40 -6.87; Si -6.43 -0.40 -6.87; Si 3.21 -2.03 -8.87; Si -3.21 -2.03 -8.87; Si 1.60 -1.64 9.38; Si -1.61 -1.64 9.38; Si 3.21 2.09 -8.89; Si -3.21 2.09 -8.89; W 1.60 2.50 9.38; W -1.61 2.50 9.38; Si 3.21 0.44 9.37; Si -3.21 0.44 9.37; Si 1.60 -4.11 -8.89; Si -1.61 -4.11 -8.89; Si 1.60 4.17 -8.87; Si -1.61 4.17 -8.87; W 0.00 -3.70 9.38; W 4.82 0.03 -8.87; W -4.82 0.03 -8.87; Si 0.00 4.56 9.38; W 3.21 -3.70 9.38; W -3.21 -3.70 9.38; Si 4.82 -1.64 9.38; Si -4.82 -1.64 9.38; W 0.00 -6.17 -8.87; W 8.03 0.00 7.36; Si 0.00 0.46 -10.88; Si 1.60 -1.62 -10.90; Si -1.61 -1.62 -10.90; W 1.60 2.52 -10.89; W -1.61 2.52 -10.89; Si 3.21 0.46 -10.88; Si -3.21 0.46 -10.88; Si 6.42 0.44 9.37; Si -6.43 0.44 9.37; W 0.00 -1.21 11.38; W 0.00 -3.68 -10.89; Si 1.60 0.85 11.40; Si -1.61 0.85 11.40; Si 0.00 2.93 11.40; Si 0.00 4.58 -10.90; W 3.21 -1.21 11.38; W -3.21 -1.21 11.38; W 3.21 -3.68 -10.89; W -3.21 -3.68 -10.89; Si 1.60 -3.27 11.40; Si -1.61 -3.27 11.40; Si 4.81 -1.62 -10.90; Si -4.82 -1.62 -10.90; Si 3.21 2.93 11.40; Si -3.21 2.93 11.40; Si 4.82 0.85 11.40; Si -4.82 0.85 11.40; Si 0.00 -5.35 11.40; Si 6.42 0.46 -10.88; Si -6.43 0.46 -10.88; W 0.00 -1.20 -12.89; Si 1.60 0.86 -12.91; Si -1.61 0.86 -12.91; W 6.42 -1.21 11.38; W -6.43 -1.21 11.38; Si 0.00 2.94 -12.91; W 3.21 -1.20 -12.89; W -3.22 -1.20 -12.89; Si 1.60 -3.26 -12.91; Si -1.61 -3.26 -12.91; W 0.00 1.28 13.42; Si 1.60 -0.74 13.42; Si -1.61 -0.74 13.42; Si 3.21 2.94 -12.91; Si -3.21 2.94 -12.91; Si 0.00 -2.87 13.42; Si 4.81 0.86 -12.91; Si -4.82 0.86 -12.91; W 3.21 1.28 13.42; W -3.21 1.28 13.42; Si 1.60 3.33 13.42; Si -1.61 3.33 13.42; Si 0.00 -5.34 -12.91; Si 3.21 -2.87 13.42; Si -3.21 -2.87 13.42; Si 4.81 -0.74 13.42; Si -4.82 -0.74 13.42; W 1.60 -4.92 13.42; W -1.61 -4.92 13.42; W 6.42 -1.20 -12.89; W -6.43 -1.20 -12.89; Si 0.00 5.46 13.42"}, "run_times": ["relaxations with the learned potential PET-MAD, which propose the guest's sites, 4 runs (81 to 210 atoms): 241 to 459 s each on 16 vCPUs (AMD EPYC).", "r²SCAN relaxation, 24 runs (81 to 82 atoms): 89 to 500 s each on 8 vCPUs (AMD EPYC, Intel Xeon).", "r²SCAN single point, with a search for lower electronic states, in the DFT code, 5 runs (81 to 82 atoms): 285 to 490 s each on 8 vCPUs (AMD EPYC, AMD EPYC 9755, Intel Xeon).", "PBEsol stresses of the perfect crystal, for its lattice, in the DFT code (3 atoms): 22 s on 16 vCPUs (AMD EPYC).", "PBEsol single point, with a search for lower electronic states, in the DFT code, 4 runs (81 to 82 atoms): 159 to 404 s each on 8 vCPUs (AMD EPYC, Intel Xeon).", "RPBE stresses of the perfect crystal, for its lattice, in the DFT code (3 atoms): 25 s on 16 vCPUs (AMD EPYC).", "RPBE single point, with a search for lower electronic states, in the DFT code, 4 runs (81 to 82 atoms): 163 to 254 s each on 8 vCPUs (AMD EPYC, Intel Xeon).", "r²SCAN relaxation, 21 runs (210 to 211 atoms): 155 to 735 s each on 16 vCPUs (AMD EPYC, Intel Xeon).", "r²SCAN single point, with a search for lower electronic states, in the DFT code, in which at least one calculation stopped for want of memory: 455 s on 16 vCPUs (Intel Xeon).", "r²SCAN single point, with a search for lower electronic states, in the DFT code, 4 runs (210 to 211 atoms): 860 to 3,490 s each on 32 vCPUs (Intel Xeon).", "r²SCAN single point, with a search for lower electronic states, in the DFT code, 6 runs (211 atoms): 1,033 to 2,020 s each on 16 vCPUs (AMD EPYC, Intel Xeon).", "PBEsol single point, with a search for lower electronic states, in the DFT code (211 atoms): 917 s on 16 vCPUs (Intel Xeon).", "PBEsol single point, with a search for lower electronic states, in the DFT code, in which at least one calculation stopped for want of memory: 76 s on 16 vCPUs (Intel Xeon).", "PBEsol single point, with a search for lower electronic states, in the DFT code, 3 runs (210 to 211 atoms): 508 to 1,066 s each on 32 vCPUs (AMD EPYC 9755, Intel Xeon).", "RPBE single point, with a search for lower electronic states, in the DFT code (211 atoms): 970 s on 16 vCPUs (Intel Xeon).", "RPBE single point, with a search for lower electronic states, in the DFT code, in which at least one calculation stopped for want of memory: 84 s on 16 vCPUs (AMD EPYC).", "RPBE single point, with a search for lower electronic states, in the DFT code, 3 runs (210 to 211 atoms): 295 to 721 s each on 32 vCPUs (AMD EPYC, Intel Xeon).", "r²SCAN relaxation, 2 runs (433 atoms): 23 to 29 s each on one H100.", "r²SCAN single point, with a search for lower electronic states, in the DFT code, 3 runs (432 to 433 atoms): 64 to 119 s each on one H100.", "PBEsol single point, with a search for lower electronic states, in the DFT code, 3 runs (432 to 433 atoms): 27 to 41 s each on one H100.", "RPBE single point, with a search for lower electronic states, in the DFT code, 3 runs (432 to 433 atoms): 29 to 44 s each on one H100."]}